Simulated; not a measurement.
{"formula": "SrAgBeF5", "space_group": "Cmcm", "property": "spin–orbit splittings at the band edges", "method": {"name": "r²SCAN with spin–orbit coupling", "program": "dft", "known_error": "In our tests on 11 semiconductors with no atom heavier than tellurium, r²SCAN's split-off energies were typically 5% under the measured ones (in Carrier and Wei, arXiv:cond-mat/0403409), while its gaps are usually too narrow, and its spin splittings have had only one test against measurement (Sakano et al., arXiv:1205.3005)."}, "notes": ["The bands, and so the gap, were made self-consistent with spin–orbit coupling, with no atom moved.", "The crystal has an inversion, which with time reversal keeps every level twofold, so no band's spins are split.", "The remaining notes are on the crystal's structure and ground state.", "r²SCAN puts Cu's and Ag's filled d levels too high, so such a compound's gap is typically 1 to 2 eV too narrow, and can close."], "caution": "The crystal's structure or ground state is in some doubt; see the notes after the results.", "structure": {"cell": {"a": 7.207, "b": 9.312, "c": 7.346}, "sites": [["Ag", "4a", 0, 0, 0], ["Sr", "4c", 0, 0.3867, 0.25], ["Be", "4c", 0, 0.7357, 0.25], ["F", "4c", 0, 0.1304, 0.25], ["F", "8f", 0, 0.3679, 0.5837], ["F", "8g", 0.1721, 0.835, 0.25]], "relaxed_in": "r²SCAN", "starting_structure": "a calculated one from the Alexandria database"}, "values": {"r²SCAN_gap_without_the_coupling_eV": 2.87, "r²SCAN_gap_with_the_coupling_eV": 2.83, "valence_top_at": "Γ", "conduction_bottom_at": "Γ", "valence_spin_splitting_meV": 0, "valence_spin_splitting_coefficient_α_eV_Å": 0, "conduction_spin_splitting_meV": 0, "conduction_spin_splitting_coefficient_α_eV_Å": 0}, "ground_state": {"method": "r²SCAN", "program": "dft", "energy_above_hull_meV_per_atom": 72, "magnetic_order": "none"}, "notes_on_the_results": {"notes": ["Without the coupling, neither edge is a threefold level that lies clear of the other bands, so no split-off energy is given.", "The remaining notes are on the crystal's structure and ground state.", "The crystal's relaxation moved far from the starting structure.", "The crystal's relaxation began in space group C2/c with 16 atoms in the primitive cell, and ended within 0.03 Å of the higher symmetry of space group Cmcm."]}, "run_times": {"this_property": ["r²SCAN+SOC single point with band energies (16 atoms, 45 k-points, with a search for the band edges over many further k-points): 27 s on 16 vCPUs (Intel Xeon)."]}}